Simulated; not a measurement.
{"material": "amorphous Hf₀.₉Al₀.₁O₁.₆₇N₀.₁₉ on GaN", "family": "amorphous insulators on GaN and silicon carbide", "design": {"channel": "GaN", "host": "Hf", "guest": "Al", "share": 0.1, "nitrogen": 0.1}, "what": "one periodic stack of amorphous Hf₀.₉Al₀.₁O₁.₆₇N₀.₁₉ and GaN(0001), with two interfaces", "formula": "Al4Ga120Hf34H18N128O71", "method": "Quenched from the melt with the learned potential PET-MAD, and partly relaxed in r²SCAN with the channel's inner planes held. The barriers use this stack's line-up, HSE06 edges for the channel, and dielectric-dependent PBE0 edges for the vibrating glass. The channel is two mirrored halves, whose backs are capped with hydrogen and face each other across a gap.", "check_against_measurements": {"summary": "Barriers for holes were compared with 18 photoemission values from three groups, mostly of simple oxides on GaN. A change of insulator within one group's values was 0.63 eV off, against 1.03 eV for predicting no change, but among the metal oxides alone it was hardly better than predicting no change. Barriers for electrons failed the same check (1.6 eV off, no better than no change), and oxynitrides, the interface's own dipole and the other properties are unchecked.", "properties": {"barrier for holes": {"bar": "missed, with an error in a change of 0.63 eV, where 0.5 was allowed and predicting no change gives 1.03", "least_change_taken_as_resolved": "0.65 eV"}}, "failed": {"barrier for electrons": "an error in a change of 1.63 eV, against a bar of 0.50 and 1.60 for predicting no change"}}, "known_limit": "Against 12 measured cases on GaN and SiC, ten of this method's conduction edges were within about 0.8 eV, as often high as low. MgO's was about 3 eV too low, and that of an oxide of Al and Ti 1.5 eV too high. So a change in the barrier for electrons between insulators was no better than predicting none.", "caveats": ["By our own rule, a cell is partly crystallised if its cations' strongest Bragg peak is over half a perfect crystal's. Glassy ones have 0.15 to 0.4 of it, and some lie between.", "The hybrid's gaps of these glasses can miss those of real films by about 2 eV either way. Silica's is 9.9 eV against a measured 8.9 (Afanas'ev and Stesmans, 2000), and MgO's barriers on GaN are 2.3 eV for holes and 0.1 for electrons, against a measured 1.2 and 2.8 (Supardan and colleagues, 2019)."], "against_photoemission": "This very pair wasn't compared. In the check's HfO₂ on GaN, the barrier for holes is 0.31 eV above the median of 2 series of measurements (whose values span 1.3 eV). Nitrogen moves the valence edge, and this design may miss by another amount.", "quench_ps": 13.8, "partly_crystallised": false, "strongest_bragg_peak_of_the_cations": 0.297, "barriers_ev": {"electrons": 1.531, "holes": 0.831}, "r2scan_gap_at_one_k_point_ev": 2.16, "largest_force_left_ev_angstrom": 0.124, "structure_from_learned_potential": {"lattice_angstrom": [[9.567, 5.524, 0.0], [-9.567, 5.524, 0.0], [0.0, 0.0, 44.358]], "sites_fractional": [["Ga", 0.0024, 0.5039, 0.6358], ["Ga", 0.1655, 0.8304, 0.6314], ["Ga", 0.0016, 0.0008, 0.6323], ["Ga", 0.1682, 0.3335, 0.6343], ["Ga", 0.3328, 0.665, 0.6323], ["Ga", 0.3328, 0.1625, 0.6355], ["Ga", 0.4995, 0.5003, 0.6319], ["Ga", 0.6706, 0.8379, 0.6291], ["Ga", 0.497, 0.9992, 0.633], ["Ga", 0.6678, 0.3341, 0.6326], ["Ga", 0.8305, 0.6669, 0.6305], ["Ga", 0.8348, 0.1706, 0.6322], ["N", 0.1659, 0.6649, 0.6177], ["N", 0.3325, 0.9986, 0.6186], ["N", 0.1707, 0.168, 0.6184], ["N", 0.3342, 0.4986, 0.6178], ["N", 0.5, 0.8349, 0.6183], ["N", 0.4989, 0.3315, 0.6191], ["N", 0.665, 0.6673, 0.6171], ["N", 0.8372, 0.0055, 0.6173], ["N", 0.6636, 0.1654, 0.6184], ["N", 0.8344, 0.5005, 0.6186], ["N", 0.9992, 0.8324, 0.6176], ["N", 0.0015, 0.337, 0.6191], ["Ga", 0.166, 0.6656, 0.5741], ["Ga", 0.3333, 0.0004, 0.5743], ["Ga", 0.1679, 0.1676, 0.5747], ["Ga", 0.3331, 0.4993, 0.5741], ["Ga", 0.4991, 0.8335, 0.5739], ["Ga", 0.4992, 0.3323, 0.5747], ["Ga", 0.666, 0.6659, 0.5732], ["Ga", 0.8349, 0.0018, 0.5735], ["Ga", 0.6662, 0.1664, 0.5742], ["Ga", 0.8341, 0.4996, 0.5744], ["Ga", 0.0002, 0.8337, 0.5738], ["Ga", 0.001, 0.3346, 0.5749], ["N", 0.0, 0.5, 0.5595], ["N", 0.1667, 0.8333, 0.5595], ["N", 0.0, 0.0, 0.5595], ["N", 0.1667, 0.3333, 0.5595], ["N", 0.3333, 0.6667, 0.5595], ["N", 0.3333, 0.1667, 0.5595], ["N", 0.5, 0.5, 0.5595], ["N", 0.6667, 0.8333, 0.5595], ["N", 0.5, 0.0, 0.5595], ["N", 0.6667, 0.3333, 0.5595], ["N", 0.8333, 0.6667, 0.5595], ["N", 0.8333, 0.1667, 0.5595], ["Ga", 0.0, 0.5, 0.5154], ["Ga", 0.1667, 0.8333, 0.5154], ["Ga", 0.0, 0.0, 0.5154], ["Ga", 0.1667, 0.3333, 0.5154], ["Ga", 0.3333, 0.6667, 0.5154], ["Ga", 0.3333, 0.1667, 0.5154], ["Ga", 0.5, 0.5, 0.5154], ["Ga", 0.6667, 0.8333, 0.5154], ["Ga", 0.5, 0.0, 0.5154], ["Ga", 0.6667, 0.3333, 0.5154], ["Ga", 0.8333, 0.6667, 0.5154], ["Ga", 0.8333, 0.1667, 0.5154], ["N", 0.1667, 0.6667, 0.501], ["N", 0.3333, 1.0, 0.501], ["N", 0.1667, 0.1667, 0.501], ["N", 0.3333, 0.5, 0.501], ["N", 0.5, 0.8333, 0.501], ["N", 0.5, 0.3333, 0.501], ["N", 0.6667, 0.6667, 0.501], ["N", 0.8333, 1.0, 0.501], ["N", 0.6667, 0.1667, 0.501], ["N", 0.8333, 0.5, 0.501], ["N", 0.0, 0.8333, 0.501], ["N", 1.0, 0.3333, 0.501], ["Ga", 0.1667, 0.6667, 0.4569], ["Ga", 0.3333, 1.0, 0.4569], ["Ga", 0.1667, 0.1667, 0.4569], ["Ga", 0.3333, 0.5, 0.4569], ["Ga", 0.5, 0.8333, 0.4569], ["Ga", 0.5, 0.3333, 0.4569], ["Ga", 0.6667, 0.6667, 0.4569], ["Ga", 0.8333, 1.0, 0.4569], ["Ga", 0.6667, 0.1667, 0.4569], ["Ga", 0.8333, 0.5, 0.4569], ["Ga", 0.0, 0.8333, 0.4569], ["Ga", 1.0, 0.3333, 0.4569], ["N", 0.0, 0.5, 0.4424], ["N", 0.1667, 0.8333, 0.4424], ["N", 0.0, 0.0, 0.4424], ["N", 0.1667, 0.3333, 0.4424], ["N", 0.3333, 0.6667, 0.4424], ["N", 0.3333, 0.1667, 0.4424], ["N", 0.5, 0.5, 0.4424], ["N", 0.6667, 0.8333, 0.4424], ["N", 0.5, 0.0, 0.4424], ["N", 0.6667, 0.3333, 0.4424], ["N", 0.8333, 0.6667, 0.4424], ["N", 0.8333, 0.1667, 0.4424], ["Ga", 0.0, 0.5, 0.3983], ["Ga", 0.1667, 0.8333, 0.3983], ["Ga", 0.0, 0.0, 0.3983], ["Ga", 0.1667, 0.3333, 0.3983], ["Ga", 0.3333, 0.6667, 0.3983], ["Ga", 0.3333, 0.1667, 0.3983], ["Ga", 0.5, 0.5, 0.3983], ["Ga", 0.6667, 0.8333, 0.3983], ["Ga", 0.5, 0.0, 0.3983], ["Ga", 0.6667, 0.3333, 0.3983], ["Ga", 0.8333, 0.6667, 0.3983], ["Ga", 0.8333, 0.1667, 0.3983], ["N", 0.1667, 0.6667, 0.3839], ["N", 0.3333, 1.0, 0.3839], ["N", 0.1667, 0.1667, 0.3839], ["N", 0.3333, 0.5, 0.3839], ["N", 0.5, 0.8333, 0.3839], ["N", 0.5, 0.3333, 0.3839], ["N", 0.6667, 0.6667, 0.3839], ["N", 0.8333, 1.0, 0.3839], ["N", 0.6667, 0.1667, 0.3839], ["N", 0.8333, 0.5, 0.3839], ["N", 0.0, 0.8333, 0.3839], ["N", 1.0, 0.3333, 0.3839], ["H", 0.3333, 1.0, 0.3609], ["H", 0.1667, 0.1667, 0.3609], ["H", 0.3333, 0.5, 0.3609], ["H", 0.5, 0.8333, 0.3609], ["H", 0.6667, 0.6667, 0.3609], ["H", 0.6667, 0.1667, 0.3609], ["H", 0.8333, 0.5, 0.3609], ["H", 0.0, 0.8333, 0.3609], ["H", 1.0, 0.3333, 0.3609], ["Ga", 0.9973, 0.4974, 0.0005], ["Ga", 0.1657, 0.8335, 0.9997], ["Ga", 0.0031, 0.9995, 0.9998], ["Ga", 0.1615, 0.3297, 0.0007], ["Ga", 0.3338, 0.6666, 0.9996], ["Ga", 0.3328, 0.1684, 0.0038], ["Ga", 0.4965, 0.4992, 0.9987], ["Ga", 0.6677, 0.8334, 0.9993], ["Ga", 0.4939, 0.9942, 0.9989], ["Ga", 0.6603, 0.3291, 0.003], ["Ga", 0.8353, 0.6678, 0.9991], ["Ga", 0.8294, 0.1618, 0.0004], ["N", 0.1646, 0.6646, 0.0135], ["N", 0.3324, 0.9992, 0.0146], ["N", 0.1641, 0.167, 0.0156], ["N", 0.3293, 0.4972, 0.0135], ["N", 0.4994, 0.8319, 0.0146], ["N", 0.499, 0.3371, 0.0162], ["N", 0.6653, 0.6647, 0.013], ["N", 0.8362, 0.9996, 0.0142], ["N", 0.662, 0.1609, 0.014], ["N", 0.8311, 0.4974, 0.0145], ["N", 0.0002, 0.8328, 0.0149], ["N", 0.9957, 0.3304, 0.0144], ["Ga", 0.1666, 0.6665, 0.0581], ["Ga", 0.3335, 0.9993, 0.0587], ["Ga", 0.1657, 0.1665, 0.0592], ["Ga", 0.3331, 0.4998, 0.0581], ["Ga", 0.5001, 0.8332, 0.0583], ["Ga", 0.5003, 0.3349, 0.0595], ["Ga", 0.6666, 0.6664, 0.0577], ["Ga", 0.834, 0.9996, 0.0583], ["Ga", 0.6657, 0.165, 0.0585], ["Ga", 0.8336, 0.5005, 0.0586], ["Ga", 0.0002, 0.8335, 0.0585], ["Ga", 0.9994, 0.3328, 0.0586], ["N", 0.0, 0.5, 0.073], ["N", 0.1667, 0.8333, 0.073], ["N", 0.0, 0.0, 0.073], ["N", 0.1667, 0.3333, 0.073], ["N", 0.3333, 0.6667, 0.073], ["N", 0.3333, 0.1667, 0.073], ["N", 0.5, 0.5, 0.073], ["N", 0.6667, 0.8333, 0.073], ["N", 0.5, 0.0, 0.073], ["N", 0.6667, 0.3333, 0.073], ["N", 0.8333, 0.6667, 0.073], ["N", 0.8333, 0.1667, 0.073], ["Ga", 0.0, 0.5, 0.1171], ["Ga", 0.1667, 0.8333, 0.1171], ["Ga", 0.0, 0.0, 0.1171], ["Ga", 0.1667, 0.3333, 0.1171], ["Ga", 0.3333, 0.6667, 0.1171], ["Ga", 0.3333, 0.1667, 0.1171], ["Ga", 0.5, 0.5, 0.1171], ["Ga", 0.6667, 0.8333, 0.1171], ["Ga", 0.5, 0.0, 0.1171], ["Ga", 0.6667, 0.3333, 0.1171], ["Ga", 0.8333, 0.6667, 0.1171], ["Ga", 0.8333, 0.1667, 0.1171], ["N", 0.1667, 0.6667, 0.1315], ["N", 0.3333, 1.0, 0.1315], ["N", 0.1667, 0.1667, 0.1315], ["N", 0.3333, 0.5, 0.1315], ["N", 0.5, 0.8333, 0.1315], ["N", 0.5, 0.3333, 0.1315], ["N", 0.6667, 0.6667, 0.1315], ["N", 0.8333, 1.0, 0.1315], ["N", 0.6667, 0.1667, 0.1315], ["N", 0.8333, 0.5, 0.1315], ["N", 0.0, 0.8333, 0.1315], ["N", 1.0, 0.3333, 0.1315], ["Ga", 0.1667, 0.6667, 0.1757], ["Ga", 0.3333, 1.0, 0.1757], ["Ga", 0.1667, 0.1667, 0.1757], ["Ga", 0.3333, 0.5, 0.1757], ["Ga", 0.5, 0.8333, 0.1757], ["Ga", 0.5, 0.3333, 0.1757], ["Ga", 0.6667, 0.6667, 0.1757], ["Ga", 0.8333, 1.0, 0.1757], ["Ga", 0.6667, 0.1667, 0.1757], ["Ga", 0.8333, 0.5, 0.1757], ["Ga", 0.0, 0.8333, 0.1757], ["Ga", 1.0, 0.3333, 0.1757], ["N", 0.0, 0.5, 0.1901], ["N", 0.1667, 0.8333, 0.1901], ["N", 0.0, 0.0, 0.1901], ["N", 0.1667, 0.3333, 0.1901], ["N", 0.3333, 0.6667, 0.1901], ["N", 0.3333, 0.1667, 0.1901], ["N", 0.5, 0.5, 0.1901], ["N", 0.6667, 0.8333, 0.1901], ["N", 0.5, 0.0, 0.1901], ["N", 0.6667, 0.3333, 0.1901], ["N", 0.8333, 0.6667, 0.1901], ["N", 0.8333, 0.1667, 0.1901], ["Ga", 0.0, 0.5, 0.2342], ["Ga", 0.1667, 0.8333, 0.2342], ["Ga", 0.0, 0.0, 0.2342], ["Ga", 0.1667, 0.3333, 0.2342], ["Ga", 0.3333, 0.6667, 0.2342], ["Ga", 0.3333, 0.1667, 0.2342], ["Ga", 0.5, 0.5, 0.2342], ["Ga", 0.6667, 0.8333, 0.2342], ["Ga", 0.5, 0.0, 0.2342], ["Ga", 0.6667, 0.3333, 0.2342], ["Ga", 0.8333, 0.6667, 0.2342], ["Ga", 0.8333, 0.1667, 0.2342], ["N", 0.1667, 0.6667, 0.2486], ["N", 0.3333, 1.0, 0.2486], ["N", 0.1667, 0.1667, 0.2486], ["N", 0.3333, 0.5, 0.2486], ["N", 0.5, 0.8333, 0.2486], ["N", 0.5, 0.3333, 0.2486], ["N", 0.6667, 0.6667, 0.2486], ["N", 0.8333, 1.0, 0.2486], ["N", 0.6667, 0.1667, 0.2486], ["N", 0.8333, 0.5, 0.2486], ["N", 0.0, 0.8333, 0.2486], ["N", 1.0, 0.3333, 0.2486], ["H", 0.3333, 1.0, 0.2716], ["H", 0.1667, 0.1667, 0.2716], ["H", 0.3333, 0.5, 0.2716], ["H", 0.5, 0.8333, 0.2716], ["H", 0.6667, 0.6667, 0.2716], ["H", 0.6667, 0.1667, 0.2716], ["H", 0.8333, 0.5, 0.2716], ["H", 0.0, 0.8333, 0.2716], ["H", 1.0, 0.3333, 0.2716], ["O", 0.3607, 0.9463, 0.8911], ["Hf", 0.1597, 0.161, 0.6962], ["Hf", 0.0576, 0.5364, 0.884], ["Hf", 0.6911, 0.9564, 0.8043], ["Hf", 0.9806, 0.6971, 0.6979], ["O", 0.488, 0.9843, 0.6776], ["O", 0.495, 0.8207, 0.9119], ["O", 0.4842, 0.9762, 0.9565], ["O", 0.8716, 0.9912, 0.7801], ["O", 0.2344, 0.6124, 0.9067], ["O", 0.0361, 0.3157, 0.7892], ["Hf", 0.4229, 0.7386, 0.7565], ["O", 0.7811, 0.9921, 0.8942], ["O", 0.0606, 0.4295, 0.8438], ["Hf", 0.9801, 0.9016, 0.7572], ["Al", 0.2077, 0.8667, 0.8667], ["Hf", 0.519, 0.6058, 0.8206], ["O", 0.0168, 0.0053, 0.6729], ["O", 0.0297, 0.0907, 0.7344], ["Hf", 0.9911, 0.7176, 0.8168], ["O", 0.8812, 0.5364, 0.7284], ["O", 0.6417, 0.1289, 0.8989], ["O", 0.6342, 0.327, 0.7321], ["O", 0.6394, 0.335, 0.9614], ["N", 0.6234, 0.0069, 0.8462], ["Hf", 0.5034, 0.3366, 0.6986], ["O", 0.0021, 0.3539, 0.7273], ["O", 0.1803, 0.8404, 0.958], ["O", 0.3842, 0.232, 0.9112], ["O", 0.7761, 0.171, 0.7891], ["O", 0.3046, 0.444, 0.8395], ["Hf", 0.2375, 0.6075, 0.8211], ["O", 0.4985, 0.1804, 0.798], ["Hf", 0.9066, 0.3743, 0.8079], ["O", 0.3381, 0.9634, 0.8366], ["N", 0.0006, 0.515, 0.6793], ["O", 0.1472, 0.6936, 0.8502], ["O", 0.2869, 0.3876, 0.9065], ["O", 0.6901, 0.853, 0.6712], ["O", 0.3219, 0.5393, 0.7345], ["Hf", 0.0047, 0.8365, 0.9307], ["O", 0.4748, 0.4873, 0.9559], ["Hf", 0.3102, 0.942, 0.7062], ["Hf", 0.3779, 0.3197, 0.8715], ["Hf", 0.5948, 0.8314, 0.8719], ["N", 0.7392, 0.138, 0.7302], ["O", 0.8239, 0.5784, 0.8392], ["O", 0.1218, 0.3042, 0.9576], ["Hf", 0.3381, 0.968, 0.7919], ["O", 0.5612, 0.6434, 0.894], ["N", 0.8677, 0.6709, 0.9574], ["O", 0.9615, 0.3266, 0.9025], ["Hf", 0.2014, 0.1937, 0.9341], ["O", 0.3329, 0.2828, 0.7272], ["O", 0.4971, 0.2227, 0.8579], ["Hf", 0.4051, 0.583, 0.9241], ["N", 0.3403, 0.1536, 0.6792], ["N", 0.1693, 0.3311, 0.6771], ["O", 0.6377, 0.4574, 0.9139], ["O", 0.2, 0.1722, 0.853], ["Hf", 0.9642, 0.9691, 0.8704], ["Hf", 0.7985, 0.1685, 0.8706], ["Al", 0.9771, 0.3132, 0.9422], ["Hf", 0.6569, 0.9983, 0.9343], ["N", 0.865, 0.7918, 0.8953], ["O", 0.5737, 0.5268, 0.7309], ["O", 0.6798, 0.8658, 0.9591], ["O", 0.3231, 0.6432, 0.6726], ["O", 0.5552, 0.4759, 0.7886], ["O", 0.8219, 0.6786, 0.6731], ["O", 0.9691, 0.4577, 0.9578], ["Hf", 0.656, 0.9912, 0.6963], ["O", 0.7019, 0.7929, 0.8393], ["O", 0.3143, 0.7859, 0.7265], ["O", 0.425, 0.7095, 0.8434], ["O", 0.4078, 0.0559, 0.7444], ["O", 0.0603, 0.8759, 0.8487], ["O", 0.5897, 0.8102, 0.7237], ["Hf", 0.9237, 0.1799, 0.754], ["O", 0.1615, 0.8181, 0.6734], ["O", 0.5885, 0.7629, 0.7864], ["O", 0.9347, 0.12, 0.8446], ["O", 0.245, 0.2633, 0.7883], ["Hf", 0.8111, 0.488, 0.9391], ["O", 0.7525, 0.3964, 0.7853], ["Hf", 0.3738, 0.4142, 0.7609], ["O", 0.8818, 0.5311, 0.8965], ["Hf", 0.184, 0.4997, 0.6985], ["O", 0.0389, 0.577, 0.7992], ["O", 0.7718, 0.3088, 0.8431], ["O", 0.1057, 0.8777, 0.7247], ["Hf", 0.8321, 0.3452, 0.7033], ["O", 0.0965, 0.0389, 0.9043], ["Hf", 0.736, 0.5407, 0.756], ["Hf", 0.6136, 0.1729, 0.7617], ["O", 0.8653, 0.7105, 0.7829], ["O", 0.8274, 0.7464, 0.7284], ["O", 0.3455, 0.2118, 0.9637], ["Hf", 0.3075, 0.8144, 0.9284], ["O", 0.6706, 0.3379, 0.6751], ["O", 0.3497, 0.5612, 0.7893], ["O", 0.1286, 0.9075, 0.7872], ["O", 0.2978, 0.7651, 0.7905], ["Al", 0.5018, 0.3416, 0.9405], ["Hf", 0.6614, 0.694, 0.6994], ["Hf", 0.6182, 0.3577, 0.8249], ["O", 0.8037, 0.1693, 0.6737], ["Al", 0.4938, 0.0605, 0.8649], ["O", 0.0466, 0.0094, 0.9589], ["Hf", 0.7272, 0.5975, 0.88], ["Hf", 0.1405, 0.2701, 0.8238], ["N", 0.5567, 0.4775, 0.8492], ["O", 0.8253, 0.1668, 0.9571], ["O", 0.12, 0.7732, 0.9033], ["O", 0.5346, 0.9621, 0.7778], ["O", 0.5307, 0.5103, 0.6745], ["O", 0.34, 0.6709, 0.958]]}, "structure_after_r2scan": {"lattice_angstrom": [[9.567, 5.524, 0.0], [-9.567, 5.524, 0.0], [0.0, 0.0, 44.358]], "sites_fractional": [["Ga", 0.0048, 0.5038, 0.6357], ["Ga", 0.1679, 0.8305, 0.6315], ["Ga", 0.0037, 0.0005, 0.6323], ["Ga", 0.17, 0.3333, 0.634], ["Ga", 0.3345, 0.6647, 0.6323], ["Ga", 0.3349, 0.1626, 0.6355], ["Ga", 0.5016, 0.5005, 0.6319], ["Ga", 0.6725, 0.8376, 0.6291], ["Ga", 0.4992, 0.9993, 0.6331], ["Ga", 0.67, 0.3341, 0.6325], ["Ga", 0.833, 0.6668, 0.6306], ["Ga", 0.8365, 0.17, 0.6321], ["N", 0.1682, 0.6653, 0.6177], ["N", 0.3347, 0.9986, 0.6186], ["N", 0.1723, 0.1676, 0.6183], ["N", 0.3363, 0.4989, 0.6177], ["N", 0.5019, 0.8349, 0.6184], ["N", 0.5012, 0.332, 0.6191], ["N", 0.6673, 0.6675, 0.6172], ["N", 0.8392, 0.0051, 0.6174], ["N", 0.6653, 0.1653, 0.6183], ["N", 0.8363, 0.5006, 0.6185], ["N", 0.0014, 0.8323, 0.6177], ["N", 0.003, 0.3366, 0.619], ["Ga", 0.1661, 0.6657, 0.5742], ["Ga", 0.3336, 0.0004, 0.5744], ["Ga", 0.1681, 0.1676, 0.5747], ["Ga", 0.3332, 0.4993, 0.5742], ["Ga", 0.4992, 0.8335, 0.5741], ["Ga", 0.4995, 0.3325, 0.5747], ["Ga", 0.6663, 0.6661, 0.5733], ["Ga", 0.8352, 0.0018, 0.5736], ["Ga", 0.6662, 0.1663, 0.5742], ["Ga", 0.8344, 0.4998, 0.5744], ["Ga", 0.0005, 0.8337, 0.5739], ["Ga", 0.001, 0.3346, 0.5748], ["N", 0.0, 0.5, 0.5595], ["N", 0.1667, 0.8333, 0.5595], ["N", 0.0, 0.0, 0.5595], ["N", 0.1667, 0.3333, 0.5595], ["N", 0.3333, 0.6667, 0.5595], ["N", 0.3333, 0.1667, 0.5595], ["N", 0.5, 0.5, 0.5595], ["N", 0.6667, 0.8333, 0.5595], ["N", 0.5, 0.0, 0.5595], ["N", 0.6667, 0.3333, 0.5595], ["N", 0.8333, 0.6667, 0.5595], ["N", 0.8333, 0.1667, 0.5595], ["Ga", 0.0, 0.5, 0.5154], ["Ga", 0.1667, 0.8333, 0.5154], ["Ga", 0.0, 0.0, 0.5154], ["Ga", 0.1667, 0.3333, 0.5154], ["Ga", 0.3333, 0.6667, 0.5154], ["Ga", 0.3333, 0.1667, 0.5154], ["Ga", 0.5, 0.5, 0.5154], ["Ga", 0.6667, 0.8333, 0.5154], ["Ga", 0.5, 0.0, 0.5154], ["Ga", 0.6667, 0.3333, 0.5154], ["Ga", 0.8333, 0.6667, 0.5154], ["Ga", 0.8333, 0.1667, 0.5154], ["N", 0.1667, 0.6667, 0.501], ["N", 0.3333, 1.0, 0.501], ["N", 0.1667, 0.1667, 0.501], ["N", 0.3333, 0.5, 0.501], ["N", 0.5, 0.8333, 0.501], ["N", 0.5, 0.3333, 0.501], ["N", 0.6667, 0.6667, 0.501], ["N", 0.8333, 1.0, 0.501], ["N", 0.6667, 0.1667, 0.501], ["N", 0.8333, 0.5, 0.501], ["N", 0.0, 0.8333, 0.501], ["N", 1.0, 0.3333, 0.501], ["Ga", 0.1667, 0.6667, 0.4569], ["Ga", 0.3333, 1.0, 0.4569], ["Ga", 0.1667, 0.1667, 0.4569], ["Ga", 0.3333, 0.5, 0.4569], ["Ga", 0.5, 0.8333, 0.4569], ["Ga", 0.5, 0.3333, 0.4569], ["Ga", 0.6667, 0.6667, 0.4569], ["Ga", 0.8333, 1.0, 0.4569], ["Ga", 0.6667, 0.1667, 0.4569], ["Ga", 0.8333, 0.5, 0.4569], ["Ga", 0.0, 0.8333, 0.4569], ["Ga", 1.0, 0.3333, 0.4569], ["N", 0.0, 0.5, 0.4424], ["N", 0.1667, 0.8333, 0.4424], ["N", 0.0, 0.0, 0.4424], ["N", 0.1667, 0.3333, 0.4424], ["N", 0.3333, 0.6667, 0.4424], ["N", 0.3333, 0.1667, 0.4424], ["N", 0.5, 0.5, 0.4424], ["N", 0.6667, 0.8333, 0.4424], ["N", 0.5, 0.0, 0.4424], ["N", 0.6667, 0.3333, 0.4424], ["N", 0.8333, 0.6667, 0.4424], ["N", 0.8333, 0.1667, 0.4424], ["Ga", 0.0, 0.5, 0.3983], ["Ga", 0.1667, 0.8333, 0.3983], ["Ga", 0.0, 0.0, 0.3983], ["Ga", 0.1667, 0.3333, 0.3983], ["Ga", 0.3333, 0.6667, 0.3983], ["Ga", 0.3333, 0.1667, 0.3983], ["Ga", 0.5, 0.5, 0.3983], ["Ga", 0.6667, 0.8333, 0.3983], ["Ga", 0.5, 0.0, 0.3983], ["Ga", 0.6667, 0.3333, 0.3983], ["Ga", 0.8333, 0.6667, 0.3983], ["Ga", 0.8333, 0.1667, 0.3983], ["N", 0.1667, 0.6667, 0.3839], ["N", 0.3333, 1.0, 0.3839], ["N", 0.1667, 0.1667, 0.3839], ["N", 0.3333, 0.5, 0.3839], ["N", 0.5, 0.8333, 0.3839], ["N", 0.5, 0.3333, 0.3839], ["N", 0.6667, 0.6667, 0.3839], ["N", 0.8333, 1.0, 0.3839], ["N", 0.6667, 0.1667, 0.3839], ["N", 0.8333, 0.5, 0.3839], ["N", 0.0, 0.8333, 0.3839], ["N", 1.0, 0.3333, 0.3839], ["H", 0.3333, 1.0, 0.3609], ["H", 0.1667, 0.1667, 0.3609], ["H", 0.3333, 0.5, 0.3609], ["H", 0.5, 0.8333, 0.3609], ["H", 0.6667, 0.6667, 0.3609], ["H", 0.6667, 0.1667, 0.3609], ["H", 0.8333, 0.5, 0.3609], ["H", 0.0, 0.8333, 0.3609], ["H", 1.0, 0.3333, 0.3609], ["Ga", 0.9969, 0.4985, 0.0005], ["Ga", 0.1656, 0.8349, 0.9994], ["Ga", 0.0034, 0.001, 0.9996], ["Ga", 0.1613, 0.3309, 0.0004], ["Ga", 0.3335, 0.6676, 0.9993], ["Ga", 0.3327, 0.17, 0.0036], ["Ga", 0.4964, 0.5005, 0.9986], ["Ga", 0.6668, 0.8349, 0.9992], ["Ga", 0.4938, 0.9954, 0.9985], ["Ga", 0.6602, 0.3305, 0.003], ["Ga", 0.8353, 0.6695, 0.9986], ["Ga", 0.8295, 0.163, 0.0002], ["N", 0.1644, 0.6657, 0.0134], ["N", 0.3326, 0.001, 0.0144], ["N", 0.1642, 0.1686, 0.0156], ["N", 0.3291, 0.4983, 0.0135], ["N", 0.4986, 0.8331, 0.0145], ["N", 0.4992, 0.3386, 0.0163], ["N", 0.6652, 0.6662, 0.013], ["N", 0.8362, 0.0009, 0.0141], ["N", 0.6621, 0.1622, 0.0138], ["N", 0.8312, 0.4989, 0.0145], ["N", 0.0005, 0.8342, 0.0148], ["N", 0.9957, 0.3314, 0.0145], ["Ga", 0.1666, 0.6667, 0.058], ["Ga", 0.3336, 0.9995, 0.0585], ["Ga", 0.1655, 0.1667, 0.0591], ["Ga", 0.3331, 0.4998, 0.058], ["Ga", 0.5001, 0.8335, 0.0582], ["Ga", 0.5001, 0.335, 0.0594], ["Ga", 0.6666, 0.6665, 0.0576], ["Ga", 0.834, 0.9999, 0.0582], ["Ga", 0.6657, 0.1651, 0.0583], ["Ga", 0.8335, 0.5007, 0.0585], ["Ga", 0.0001, 0.8335, 0.0583], ["Ga", 0.9994, 0.333, 0.0586], ["N", 0.0, 0.5, 0.073], ["N", 0.1667, 0.8333, 0.073], ["N", 0.0, 0.0, 0.073], ["N", 0.1667, 0.3333, 0.073], ["N", 0.3333, 0.6667, 0.073], ["N", 0.3333, 0.1667, 0.073], ["N", 0.5, 0.5, 0.073], ["N", 0.6667, 0.8333, 0.073], ["N", 0.5, 0.0, 0.073], ["N", 0.6667, 0.3333, 0.073], ["N", 0.8333, 0.6667, 0.073], ["N", 0.8333, 0.1667, 0.073], ["Ga", 0.0, 0.5, 0.1171], ["Ga", 0.1667, 0.8333, 0.1171], ["Ga", 0.0, 0.0, 0.1171], ["Ga", 0.1667, 0.3333, 0.1171], ["Ga", 0.3333, 0.6667, 0.1171], ["Ga", 0.3333, 0.1667, 0.1171], ["Ga", 0.5, 0.5, 0.1171], ["Ga", 0.6667, 0.8333, 0.1171], ["Ga", 0.5, 0.0, 0.1171], ["Ga", 0.6667, 0.3333, 0.1171], ["Ga", 0.8333, 0.6667, 0.1171], ["Ga", 0.8333, 0.1667, 0.1171], ["N", 0.1667, 0.6667, 0.1315], ["N", 0.3333, 1.0, 0.1315], ["N", 0.1667, 0.1667, 0.1315], ["N", 0.3333, 0.5, 0.1315], ["N", 0.5, 0.8333, 0.1315], ["N", 0.5, 0.3333, 0.1315], ["N", 0.6667, 0.6667, 0.1315], ["N", 0.8333, 1.0, 0.1315], ["N", 0.6667, 0.1667, 0.1315], ["N", 0.8333, 0.5, 0.1315], ["N", 0.0, 0.8333, 0.1315], ["N", 1.0, 0.3333, 0.1315], ["Ga", 0.1667, 0.6667, 0.1757], ["Ga", 0.3333, 1.0, 0.1757], ["Ga", 0.1667, 0.1667, 0.1757], ["Ga", 0.3333, 0.5, 0.1757], ["Ga", 0.5, 0.8333, 0.1757], ["Ga", 0.5, 0.3333, 0.1757], ["Ga", 0.6667, 0.6667, 0.1757], ["Ga", 0.8333, 1.0, 0.1757], ["Ga", 0.6667, 0.1667, 0.1757], ["Ga", 0.8333, 0.5, 0.1757], ["Ga", 0.0, 0.8333, 0.1757], ["Ga", 1.0, 0.3333, 0.1757], ["N", 0.0, 0.5, 0.1901], ["N", 0.1667, 0.8333, 0.1901], ["N", 0.0, 0.0, 0.1901], ["N", 0.1667, 0.3333, 0.1901], ["N", 0.3333, 0.6667, 0.1901], ["N", 0.3333, 0.1667, 0.1901], ["N", 0.5, 0.5, 0.1901], ["N", 0.6667, 0.8333, 0.1901], ["N", 0.5, 0.0, 0.1901], ["N", 0.6667, 0.3333, 0.1901], ["N", 0.8333, 0.6667, 0.1901], ["N", 0.8333, 0.1667, 0.1901], ["Ga", 0.0, 0.5, 0.2342], ["Ga", 0.1667, 0.8333, 0.2342], ["Ga", 0.0, 0.0, 0.2342], ["Ga", 0.1667, 0.3333, 0.2342], ["Ga", 0.3333, 0.6667, 0.2342], ["Ga", 0.3333, 0.1667, 0.2342], ["Ga", 0.5, 0.5, 0.2342], ["Ga", 0.6667, 0.8333, 0.2342], ["Ga", 0.5, 0.0, 0.2342], ["Ga", 0.6667, 0.3333, 0.2342], ["Ga", 0.8333, 0.6667, 0.2342], ["Ga", 0.8333, 0.1667, 0.2342], ["N", 0.1667, 0.6667, 0.2486], ["N", 0.3333, 1.0, 0.2486], ["N", 0.1667, 0.1667, 0.2486], ["N", 0.3333, 0.5, 0.2486], ["N", 0.5, 0.8333, 0.2486], ["N", 0.5, 0.3333, 0.2486], ["N", 0.6667, 0.6667, 0.2486], ["N", 0.8333, 1.0, 0.2486], ["N", 0.6667, 0.1667, 0.2486], ["N", 0.8333, 0.5, 0.2486], ["N", 0.0, 0.8333, 0.2486], ["N", 1.0, 0.3333, 0.2486], ["H", 0.3333, 1.0, 0.2716], ["H", 0.1667, 0.1667, 0.2716], ["H", 0.3333, 0.5, 0.2716], ["H", 0.5, 0.8333, 0.2716], ["H", 0.6667, 0.6667, 0.2716], ["H", 0.6667, 0.1667, 0.2716], ["H", 0.8333, 0.5, 0.2716], ["H", 0.0, 0.8333, 0.2716], ["H", 1.0, 0.3333, 0.2716], ["O", 0.3626, 0.9484, 0.8912], ["Hf", 0.1631, 0.162, 0.6964], ["Hf", 0.0596, 0.539, 0.8835], ["Hf", 0.6947, 0.9568, 0.8042], ["Hf", 0.9854, 0.6979, 0.6981], ["O", 0.4919, 0.9861, 0.6774], ["O", 0.4955, 0.8211, 0.9116], ["O", 0.4855, 0.9782, 0.9563], ["O", 0.8749, 0.9903, 0.78], ["O", 0.2352, 0.613, 0.9063], ["O", 0.0413, 0.3159, 0.789], ["Hf", 0.4278, 0.7395, 0.7564], ["O", 0.7812, 0.994, 0.8946], ["O", 0.069, 0.4319, 0.8435], ["Hf", 0.9845, 0.9015, 0.7575], ["Al", 0.211, 0.8688, 0.8666], ["Hf", 0.5231, 0.6058, 0.8205], ["O", 0.0216, 0.0066, 0.6729], ["O", 0.0341, 0.0903, 0.7346], ["Hf", 0.997, 0.7199, 0.8167], ["O", 0.8851, 0.5364, 0.7283], ["O", 0.6428, 0.1314, 0.8986], ["O", 0.6385, 0.3272, 0.7319], ["O", 0.6392, 0.3375, 0.9615], ["N", 0.6254, 0.0078, 0.8462], ["Hf", 0.5077, 0.3376, 0.6987], ["O", 0.0059, 0.3517, 0.7269], ["O", 0.1808, 0.8409, 0.958], ["O", 0.3851, 0.2331, 0.9113], ["O", 0.7813, 0.1715, 0.789], ["O", 0.314, 0.4434, 0.8395], ["Hf", 0.2434, 0.6119, 0.8206], ["O", 0.504, 0.1807, 0.7983], ["Hf", 0.9128, 0.3757, 0.8077], ["O", 0.3407, 0.9639, 0.8367], ["N", 0.0033, 0.5144, 0.6791], ["O", 0.1519, 0.6964, 0.85], ["O", 0.2898, 0.3894, 0.9066], ["O", 0.6922, 0.8521, 0.671], ["O", 0.3252, 0.54, 0.7344], ["Hf", 0.0055, 0.8387, 0.9305], ["O", 0.4762, 0.4899, 0.9558], ["Hf", 0.3139, 0.9461, 0.7064], ["Hf", 0.3838, 0.3232, 0.8713], ["Hf", 0.5974, 0.8321, 0.8717], ["N", 0.7426, 0.1378, 0.7302], ["O", 0.8319, 0.5825, 0.8396], ["O", 0.1219, 0.3068, 0.9575], ["Hf", 0.3432, 0.9701, 0.7919], ["O", 0.561, 0.6419, 0.8934], ["N", 0.8679, 0.672, 0.957], ["O", 0.9627, 0.329, 0.9025], ["Hf", 0.2029, 0.1967, 0.9338], ["O", 0.3364, 0.2851, 0.727], ["O", 0.5006, 0.2238, 0.8579], ["Hf", 0.4066, 0.5855, 0.9238], ["N", 0.3437, 0.1543, 0.6791], ["N", 0.1738, 0.3311, 0.6767], ["O", 0.6376, 0.4578, 0.9137], ["O", 0.2026, 0.1734, 0.8535], ["Hf", 0.9708, 0.9738, 0.87], ["Hf", 0.8007, 0.1697, 0.8706], ["Al", 0.9768, 0.3153, 0.9421], ["Hf", 0.658, 0.9991, 0.934], ["N", 0.8688, 0.7964, 0.8948], ["O", 0.5792, 0.5269, 0.7305], ["O", 0.6782, 0.8658, 0.9591], ["O", 0.3238, 0.6417, 0.6726], ["O", 0.5596, 0.476, 0.7882], ["O", 0.8271, 0.6789, 0.6731], ["O", 0.9671, 0.4579, 0.9581], ["Hf", 0.658, 0.9905, 0.6964], ["O", 0.7034, 0.7945, 0.8389], ["O", 0.3262, 0.7937, 0.7263], ["O", 0.4287, 0.7102, 0.8432], ["O", 0.4113, 0.0591, 0.7447], ["O", 0.0646, 0.8786, 0.8486], ["O", 0.5943, 0.8103, 0.7237], ["Hf", 0.9278, 0.1792, 0.7541], ["O", 0.1658, 0.8197, 0.6734], ["O", 0.5924, 0.7632, 0.7861], ["O", 0.9368, 0.1225, 0.8446], ["O", 0.2492, 0.2647, 0.7884], ["Hf", 0.8101, 0.4888, 0.939], ["O", 0.7579, 0.3968, 0.7852], ["Hf", 0.3779, 0.4147, 0.7611], ["O", 0.8836, 0.5336, 0.8968], ["Hf", 0.1864, 0.4974, 0.6985], ["O", 0.0434, 0.5787, 0.7992], ["O", 0.7791, 0.3114, 0.843], ["O", 0.1103, 0.8775, 0.7251], ["Hf", 0.8341, 0.3438, 0.7034], ["O", 0.0985, 0.0407, 0.9045], ["Hf", 0.7409, 0.5412, 0.7561], ["Hf", 0.6183, 0.1741, 0.7619], ["O", 0.8701, 0.7104, 0.7828], ["O", 0.8331, 0.7479, 0.7283], ["O", 0.3456, 0.2154, 0.9638], ["Hf", 0.3077, 0.8153, 0.9282], ["O", 0.674, 0.3379, 0.6748], ["O", 0.3531, 0.5615, 0.7894], ["O", 0.1327, 0.9072, 0.7873], ["O", 0.3021, 0.7666, 0.79], ["Al", 0.5018, 0.3435, 0.9404], ["Hf", 0.6661, 0.6944, 0.6996], ["Hf", 0.6233, 0.3571, 0.825], ["O", 0.8059, 0.1674, 0.6735], ["Al", 0.4975, 0.062, 0.8654], ["O", 0.048, 0.0117, 0.959], ["Hf", 0.7318, 0.6, 0.88], ["Hf", 0.1457, 0.2733, 0.8241], ["N", 0.5644, 0.4797, 0.8488], ["O", 0.8251, 0.168, 0.9571], ["O", 0.1218, 0.7745, 0.903], ["O", 0.5392, 0.9632, 0.7778], ["O", 0.535, 0.5108, 0.6742], ["O", 0.3403, 0.672, 0.958]]}, "definitions": "The barrier for holes is the channel's valence edge less the insulator's, and that for electrons is the insulator's conduction edge less the channel's. By our own rule, the glass's valence edge passes over one filled level for every 20 anions, which in oxides usually puts it 0.2 to 0.7 eV under the highest, and with nitrogen can put it further. Its conduction edge passes over up to as many empty levels that are spread over fewer than ten atoms.", "run_times": ["r²SCAN and HSE06 on the channel's crystal (4 atoms): 11 s on 16 vCPUs (Intel Xeon).", "melt, quench and vibrations of the glass with PET-MAD, 6 runs (103 atoms): 1,560 to 2,195 s each on 4 vCPUs (AMD EPYC).", "r²SCAN relaxation of the glass in the DFT code, 6 runs (103 atoms): 261 to 811 s each on 16 vCPUs (Intel Xeon).", "levels of the glass in the DFT code, once with HSE06 and twice with dielectric-dependent PBE0, 6 runs (103 atoms): 676 to 2,539 s each on 16 vCPUs (Intel Xeon).", "melt and quench of the insulator on the channel with PET-MAD, 10 runs (285 atoms): 1,154 to 3,133 s each on 16 vCPUs (AMD EPYC).", "r²SCAN relaxation of the stack in the DFT code, 10 runs (375 atoms): 382 to 754 s each on 16 vCPUs (Intel Xeon)."]}